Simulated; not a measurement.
{"formula": "YCu6Al6", "space_group": "Immm", "property": "optical response and colour of a metal", "method": {"name": "r²SCAN", "program": "dft", "known_error": "In our tests on 21 metals, its reflectance near 633 nm missed the measured one by 4 percentage points in the median, but by 19 to 28 in copper, TiN and AuAl₂, and in an earlier test by 38 in VN."}, "notes": ["The spectrum is that of independent particles, without local fields or spin–orbit coupling. The free electrons' damping isn't calculated, but taken as 0.1 eV. The transitions between bands are smeared by 0.1 eV, and their lifetimes, which would smooth peaks and dips, are left out.", "A reflectance is a flat surface's at normal incidence, and the colour is that of its mirror reflection in daylight. They and ε are means over polarisations. The film is free-standing and has that mean ε, and the sunlight is AM1.5G. The sphere is far smaller than the wavelength, and a value for a range is a mean over photon energy. The dip is the lowest clear local minimum from 390 to 750 nm, and its place is only rough.", "r²SCAN puts the filled d bands of Cu too high, so any transitions from them begin too low, in a true metal by some tenths of an eV.", "The lowest plasmon is taken as the first energy at which ε₁ rises through zero with an ε₂ under 2, or under 5 if that zero is sharp. The strongest peak of energy loss can lie far higher. Over 8 eV ε₁ often grazes zero, so the plasmon can be many eV wide, and another zero could have counted. Its energy hasn't been tested against measurement."], "values": {"unscreened_plasma_energy_of_free_electrons_eV": 5.46, "least_unscreened_plasma_energy_over_polarisations_eV": 4.91, "polarisation_of_plasmon_and_onset": "along a", "lowest_plasmon_eV": 15.81, "interband_onset_eV": null, "reflectance_percent": {"450 nm": 54, "550 nm": 57, "633 nm": 56, "650 nm": 56}, "permittivity_at_633_nm": {"ε1": -0.03, "ε2": 20}, "dip_in_reflectance": {"wavelength_nm": 470, "reflectance_percent": 54}, "interband_ε2": {"0.5 eV": 65, "0.75 eV": 38, "1 eV": 25, "1.25 eV": 29, "1.5 eV": 24, "2 eV": 20, "3 eV": 18, "5 eV": 7.4}, "plasmonic_quality_−ε1/ε2_at_633_nm": 0.0, "colour_CIELAB": {"L*": 80, "a*": 0, "b*": 2, "C*": 2}, "sunlight_absorbed_by_an_opaque_piece_percent": 37, "daylight_through_a_10_nm_film_percent": 21, "width_of_hyperbolic_range_eV": 0.0, "absorption_of_a_small_sphere_in_water_um2_per_um3": {"400 to 700 nm": 14, "700 to 1350 nm": 5.0}, "mean_interband_ε2_from_800_to_2500_nm": 33}, "structure": {"cell": {"a": 5.001, "b": 8.54, "c": 8.684}, "sites": [["Y", "2a", 0, 0, 0], ["Cu", "4h", 0, 0.2694, 0.5], ["Cu", "8k", 0.25, 0.25, 0.25], ["Al", "4g", 0, 0.3461, 0], ["Al", "4i", 0, 0, 0.3493], ["Al", "4j", 0.5, 0, 0.2027]], "relaxed_in": "r²SCAN", "starting_structure": "a calculated one from the Materials Project"}, "ground_state": {"method": "r²SCAN", "program": "dft", "energy_above_hull_meV_per_atom": 4, "magnetic_order": "none"}, "notes_on_the_results": {"notes": ["The free electrons' plasma energy is 5.46 eV (6.3 along a, 5.0 along b and 4.9 along c). The plasmon is given for light polarised along a, where the crystal conducts best. With the transitions between bands, the lowest plasmon lies at 15.81 eV, where that polarisation's ε₁ rises through zero and ε₂, with the free electrons' part, is 0.61.", "For light polarised along a, the ε₂ of the transitions between bands is already over 1 at 0.3 eV, the lowest energy that is looked at, so no onset is given. A clear window, in which it stays under 1 just above the plasmon, is looked for only where the plasmon lies under 5 eV.", "At 633 nm, by axis, ε is −6.8 + 17i along a, 9.2 + 24i along b and −2.6 + 20i along c. Depending on the polarisation, it reflects 60% along a, 52% along b and 56% along c, a contrast of 8 points.", "The absorption of a small sphere of it in water has no strong, clear peak between 0.5 and 5 eV, but rises to 70 μm² per μm³ by 5 eV. The sphere's plasmon needs ε₁ near −3.5 and a small ε₂.", "From 1.39 eV to 2.50 eV, ε₁ is negative for one polarisation and positive for another, and that is the widest of several such stretches. But to count as hyperbolic it has to be larger in size than ε₂ in both, and no such range is 0.05 eV wide. Within that stretch it comes nearest at 1.94 eV, where ε is −7.0 + 17i along a, 9.1 + 23i along b and −2.7 + 20i along c."]}, "run_times": {"this_property": ["r²SCAN single point with independent-particle optics (13 atoms, 320 k-points, 80-point k-mesh for the optics, 137 bands, k·p interpolation between the k-points): 84 s on 4 vCPUs (AMD EPYC)."]}}